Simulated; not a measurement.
{"step": "MoO2Br2* → MoOBr2* + O*", "covered_by": "NH*, 8 in the cell, or 7.1 a nm²", "face": "Mo(110)", "about": "Part of a network of reactions for the thermal atomic layer deposition of Mo on itself. The slab was cut from the crystal at rev-vdW-DF2's lattice (a = 3.149 Å), and is 6.7 Å thick, with its lowest 50% of atoms held. In rev-vdW-DF2's tests of this slab with Cl, CO and an adatom, a finer k-mesh than the energies' moved an energy of adsorption by up to 0.03 eV (1.5%), a wider cell (where the site was the same) by 0.02 eV (0.8%), and more held layers by 0.02 eV (0.9%), where the percentages are of those energies' mean size. ", "method": "Plane-wave PAW DFT in our DFT code. rev-vdW-DF2 made the structures and vibrations, from starts that learned potentials proposed, and r²SCAN+rVV10, optB88-vdW and RPBE are single points on those structures. optB88-vdW is close kin to rev-vdW-DF2, so their agreement shows little. RPBE has no dispersion, so it binds large fragments too weakly, to the slab and to each other. A star marks what is adsorbed. Energies are electronic, with no zero-point energy unless they say so. PET-MAD ran with D3 dispersion. The slab is Mo64, with its lowest 32 atoms held, in a cell of 1.12 nm² by 25 Å, with a dipole correction. Its k-mesh is 2×2 shifted for structures and 3×3 for energies, which are extrapolated from a Gaussian smearing of 0.2 eV. Each energy had a search for lower electronic states. rev-vdW-DF2's also tested for a magnet, and the other methods have spin only where it found one. In a bond or a structure the slab's atoms are marked (s) and the layer's (l), and z is from the slab's highest atom under the layer alone. Atoms count as bonded within 1.22 times the sum of their covalent radii plus 0.1 Å, and hollows of different stacking aren't told apart. Wavenumbers are with the slab held still, so by the reduced mass the stretch of a bond to one of its atoms is too low, by up to about half where that atom is much the lighter. The layer is held still too, so the stretch of a heavy atom's bond to one of its light atoms can be several times too low. The layer's copies are spectators, and whatever the equation names is added to them. Every structure has that same count, which stay whole on the slab but are arranged anew, and its energy is taken against the layer alone, as its own search arranged it, which needn't be the lowest way. What is added can squeeze the spectators into the rest of a small cell, which can cost more than on a wide face at this coverage. Only a metal atom that is added, bare or in a complex, may bond to spectators, and not if one of its ligands is their like. Any other bond to one counts as another species, and so as another step. Whether such a layer would form, or last at a process's temperature, isn't tested here. Each reactant and product is at its lowest found, in a cell of its own with the whole layer. But MoO2Br2* was sought by landing the free molecule, so a lower form may lie behind a barrier. A path may pass through such a form, and the values still count from the given one.", "the_layer_alone_in_rev-vdW-DF2": {"copies_by_their_bonds": {"N to 3 Mo": 6, "N to 4 Mo": 2}}, "search": "The learned potential PET-MAD began 18 scans and 40 guesses with the bonds half made, tried tops in 112 further arrangements of the spectators, and refined the lowest. DFT tried 4 of its lowest paths, and a lower one may exist. Moves between sites, of the spectators too, are taken to be faster than the step.", "known_errors": ["Against 15 barriers of small molecules on Ru, Rh, Ir and NiAl, derived from measurements (three are those of functionals that match molecular beams, one of them RPBE), the mean absolute error was 0.41 eV (46% of the mean size) in rev-vdW-DF2, 0.50 (55%) in r²SCAN+rVV10, 0.35 (39%) in optB88-vdW and 0.16 (18%) in RPBE. On average rev-vdW-DF2 put the 7 from the gas 0.56 eV (77%) too low, the 5 splittings on the surface 0.29 eV (31%) too low and the 3 recombinations 0.28 eV (22%) too high. In rev-vdW-DF2, 29 differences between them of over 0.2 eV (0.87 on average) were 58% off, and 86% had the right sign. So rev-vdW-DF2 missed our pass mark (0.2 eV and 25%, with differences under 50% off and 85% right in sign). RPBE met it. Trends between faces are barely tested. No measured case had a halogen, a precursor or a large ligand, or was on Mo or a silicide.", "In all 26 whole reactions that were checked against tabulated enthalpies (of metal halides, carbonyls and RuO₄), all four methods put the way from the gaseous precursor to the film too far uphill, by a mean 1.6 to 1.9 eV a molecule (47% to 57% of the mean size). Their spread doesn't show this error, and how it's shared among the steps is unknown.", "That check is of clean faces. Among spectators only two values were checked, water's binding among O on Ru and CO's barrier to burning among O on Rh (with 0.44 of a layer, against the measured 0.5), and the mean absolute error was 0.18 eV (20% of the mean size) in rev-vdW-DF2, 0.33 (37%) in r²SCAN+rVV10, 0.18 (21%) in optB88-vdW and 0.27 (30%) in RPBE. These are too few for a pass.", "A lower arrangement may exist. A fragment that is no step's reactant has seldom had such a start.", "Of 161 random states and tops on covered faces, a search twice as long from another seed found one lower by over 0.1 eV for 29 (18%), by 1.12 eV at most, and only a higher one for 25. It found one for 1 of the 2 that had none.", "In 14 random cases with no spin in the narrower cells, VASP's r²SCAN+rVV10 gave the saddles' heights over their two ends within 0.008 eV of this program's on average (1.0% of their mean size), and 0.04 eV at worst."], "outcome": "The top is a saddle that was converged on DFT's forces, with a negative curvature along its mode. DFT relaxations from its two sides gave the structures before and after it. Those could stop at 0.05 eV/Å, so either may be a shelf and no true minimum.", "top_above_the_reactants_eV": {"covered": {"rev-vdW-DF2": 0.44, "r²SCAN+rVV10": 0.48, "optB88-vdW": 0.46, "RPBE": 0.54, "range": "0.10 eV, 21% of their mean size (0.04 eV without RPBE)"}, "clean": {"rev-vdW-DF2": 0.36, "r²SCAN+rVV10": 0.34, "optB88-vdW": 0.34, "RPBE": 0.33}}, "top_above_the_free_molecule_eV": {"covered": {"rev-vdW-DF2": -4.37, "r²SCAN+rVV10": -4.86, "optB88-vdW": -4.3, "RPBE": -2.03, "range": "2.83 eV, 73% of their mean size (0.56 eV without RPBE)", "signs": "agree"}, "clean": {"rev-vdW-DF2": -5.08, "r²SCAN+rVV10": -5.71, "optB88-vdW": -5.03, "RPBE": -2.97}}, "rise_of_the_top_from_the_clean_face_eV": {"r²SCAN+rVV10": 0.85, "optB88-vdW": 0.72, "RPBE": 0.95, "signs": "agree"}, "entrance": "PET-MAD pressed the molecule through the layer onto the slab and lifted it off in several ways, and DFT relaxed only the highest point of the lowest one or two, with the height of its centre held and springs that keep its bonds from stretching far, which can raise it. A point whose layer then moved by over 0.8 Å is passed over, so the easiest way in may be lower. It lay 4.5 Å from the slab, and at -0.74 eV against the free molecule in rev-vdW-DF2. So no clear barrier over the gas was seen, but the potential may hide one further in.", "rates": {"about": "By transition-state theory, at kT/h over the highest in free energy of the top and the two sides, with no tunnelling, diffusion or count of equivalent paths. Where two fragments meet, a constant is per site, and is to be multiplied by both coverages. The adsorbate's atoms vibrate harmonically on a rigid slab, with imaginary modes and those under 50 cm⁻¹ raised to that, which understates the entropy of what is loosely bound. They leave out the layer's own vibrations and the entropy of its arrangements. The products apart have no energy here, so no rise to them is counted.", "°C": [200, 300, 400], "forward": {"rev-vdW-DF2_zero_point_change_to_the_top_eV": -0.02, "rev-vdW-DF2_prefactor_over_the_top_at_300_°C_per_s": "5.2e+12", "log10_rate_constant_per_s": {"rev-vdW-DF2": [8.1, 9.0, 9.5], "r²SCAN+rVV10": [7.8, 8.6, 9.3], "optB88-vdW": [8.0, 8.8, 9.4], "RPBE": [7.1, 8.1, 8.8], "range": [1.0, 0.9, 0.7], "range_without_RPBE": [0.3, 0.4, 0.2]}}, "from_the_gas": {"about": "Of an ideal gas that is trapped at every collision, and then either leaves or takes this step, on 15 sites a nm². It assumes a free way to where the path begins, which may be a ready hole in the layer, so the real chance may be orders of magnitude lower.", "collisions_per_site_and_s_at_10_Pa": [4800.0, 4300.0, 4000.0], "log10_chance_per_collision_if_the_way_in_is_free": {"rev-vdW-DF2": [0.0, 0.0, 0.0], "r²SCAN+rVV10": [0.0, 0.0, 0.0], "optB88-vdW": [0.0, 0.0, 0.0], "RPBE": [0.0, 0.0, 0.0], "range": [0.0, 0.0, 0.0], "range_without_RPBE": [0.0, 0.0, 0.0]}}}, "in_rev-vdW-DF2": {"apart": {"MoO2Br2*": "Mo to 4 Mo; Br to 2 Mo; O to 3 Mo (×2)"}, "along_the_path": {"before": {"eV_against_the_top_on_the_structures_mesh": -0.02, "parting_Mo1–O4_Å": 2.38, "bonded": "Mo to 4 Mo; Br to 3 Mo; O to 3 Mo (×2)"}, "top": {"eV_against_the_top_on_the_structures_mesh": 0.0, "parting_Mo1–O4_Å": 2.65, "bonded": "Mo to 4 Mo; Br to 2 Mo; O to 3 Mo (×2)"}, "after": {"eV_against_the_top_on_the_structures_mesh": -0.16, "parting_Mo1–O4_Å": 3.26, "bonded": "Mo to 4 Mo; Br to 2 Mo; O to 3 Mo (×2)"}}, "at_the_top": {"bonds_to_the_slab_Å": {"Mo1–Mo(s)": [2.46, 2.46, 2.86, 3.35], "Br2–Mo(s)": [2.71, 2.88], "O4–Mo(s)": [2.05, 2.12, 2.13], "O5–Mo(s)": [2.08, 2.13, 2.16]}, "own_bonds_Å": {"Mo1–Br2": 2.65, "Mo1–Br3": 2.55, "Mo1–O5": 2.13}, "bader_charge_e": -2.41, "bader_charges_e": {"Mo1": 0.82, "Br2": -0.52, "Br3": -0.57, "O4": -1.07, "O5": -1.08}, "work_function_eV": {"the_layer_alone": 3.26, "with_it": 4.18}, "wavenumbers_cm-1": "17i 45 50 69 98 127 152 191 229 250 355 377 433 461 473", "to_the_nearest_spectators_Å": ["O4–N(l) 2.84", "O5–N(l) 3.28", "O4–N(l) 3.29"], "structure_Å": "Mo1 0.00 0.00 1.77; Br2 0.79 -2.47 2.27; Br3 1.61 0.99 3.48; O4 -2.55 -0.41 1.19; O5 -0.85 1.88 1.24; Mo(s) -0.33 -2.08 -0.16; Mo(s) -1.28 0.44 -0.28; Mo(s) 0.46 2.71 -0.15; Mo(s) 1.58 0.25 -0.10; Mo(s) 2.44 -2.39 -0.09; Mo(s) -3.13 -1.94 -0.05; Mo(s) -3.96 0.60 -0.06; Mo(s) -2.20 2.99 -0.02; N(l) -3.68 2.19 1.22; N(l) 1.42 4.23 0.96; N(l) -3.57 -3.54 1.20"}}, "doubts": ["Some of these results are doubtful; see the notes after them."], "notes_on_the_results": {"doubts": ["On PET-MAD 97 of 112 starts of MoO2Br2* on the clean face broke up, so it may split as it lands. Its state is only the lowest that stayed whole."]}, "run_times": ["a search for a fragment's layers with the learned potential PET-MAD (100 atoms): 1,037 s on 16 vCPUs (AMD EPYC).", "anneals by molecular dynamics, and relaxations with a learned potential, and not DFT (80 atoms): 88 s on one shared H100.", "relaxations with a learned potential, and not DFT (80 atoms): 1 s on one shared H100.", "rev-vdW-DF2 relaxation of a slab in our DFT code, 5 runs (80 atoms): 45 to 78 s each on 16 vCPUs (AMD EPYC).", "rev-vdW-DF2 single point on a slab in our DFT code, with a search for lower electronic states, 4 runs (80 to 85 atoms): 56 to 582 s each on 16 vCPUs (AMD EPYC, Intel Xeon).", "a search for a fragment's poses with the learned potential PET-MAD (69 atoms): 492 s on 16 vCPUs (AMD EPYC).", "a search for a step's saddles with the learned potential PET-MAD, 2 runs (69 to 85 atoms): 865 to 3,021 s each on 16 vCPUs (AMD EPYC, Intel Xeon).", "a search for a fragment's poses among spectators with the learned potential PET-MAD (85 atoms): 653 s on 16 vCPUs (AMD EPYC).", "rev-vdW-DF2 search for a saddle and its ends in our DFT code, with the learned potential PET-MAD choosing the steps (85 atoms): 6,563 s on 16 vCPUs (Intel Xeon).", "r²SCAN+rVV10 single point on a slab in our DFT code, with a search for lower electronic states, 2 runs (80 to 85 atoms): 156 to 459 s each on 16 vCPUs (AMD EPYC, Intel Xeon).", "optB88-vdW single point on a slab in our DFT code, with a search for lower electronic states, 2 runs (80 to 85 atoms): 80 to 183 s each on 16 vCPUs (Intel Xeon).", "RPBE single point on a slab in our DFT code, with a search for lower electronic states, 2 runs (80 to 85 atoms): 47 to 49 s each on 16 vCPUs (AMD EPYC, Intel Xeon).", "rev-vdW-DF2 force constants of an adsorbate by finite differences in our DFT code (85 atoms): 842 s on 16 vCPUs (Intel Xeon)."]}